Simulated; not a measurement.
{"step": "CHOH* → COH* + H*", "face": "Ti₅Si₃(0001)", "about": "Part of a network of reactions for the thermal atomic layer deposition of Ti5Si3 on itself. The slab was cut from the crystal at rev-vdW-DF2's lattice (a = 7.444, c = 5.105 Å), and is 7.7 Å thick, with its lowest 53% of atoms held and Si and Ti outermost. In rev-vdW-DF2 it had the lowest surface energy of 13 endings of 3 low-index faces that aren't polar, each in its smallest cell, at chemical potentials midway between those of the film's equilibria with its two neighbouring solids. It's a magnet in rev-vdW-DF2, with up to 0.3 μB on an atom, and the learned potentials that proposed its structures take no spin. In rev-vdW-DF2's tests of this slab with Cl, CO and an adatom, a finer k-mesh than the energies' moved an energy of adsorption by up to 0.005 eV (0.2%), and more held layers by 0.08 eV (3.8%), where the percentages are of those energies' mean size. The moments lie in the slab's held underside, and the calculated crystal has none. They vary by a few μB a cell with the method and the k-mesh, at little cost in energy. r²SCAN+rVV10 would make the clean slab a stronger magnet, and 10 meV an atom lower than without spin, but that state isn't used.", "method": "Plane-wave PAW DFT in our DFT code. rev-vdW-DF2 made the structures and vibrations, from starts that learned potentials proposed, and r²SCAN+rVV10, optB88-vdW and RPBE are single points on those structures. optB88-vdW is close kin to rev-vdW-DF2, so their agreement shows little, and RPBE has no dispersion, so it binds large fragments too weakly. A star marks what is adsorbed. Each fragment is alone in its cell on a clean face, where a film that grows is crowded and rough. Energies are electronic, with no zero-point energy unless they say so. The slab is Ti54Si36, with its lowest 48 atoms held, in a cell of 1.44 nm² by 22.5 Å, with a dipole correction. Its k-mesh is 2×2 shifted for structures and 3×3 shifted for energies, which are extrapolated from a Gaussian smearing of 0.2 eV. Each energy had a search for lower electronic states. rev-vdW-DF2's also tested for a magnet, and the other methods have spin only where it found one. Wavenumbers are with the slab held still, so by the reduced mass the stretch of a bond to one of its atoms is too low, by up to about half where that atom is much the lighter. Reactants and products are each at their lowest found, and apart, from runs that aren't among those timed here. Atoms count as bonded within 1.22 times the sum of their covalent radii plus 0.1 Å, and hollows of different stacking aren't told apart.", "search": "The learned potential PET-MAD began 18 scans and 40 guesses with the bonds half made, and refined the lowest, which it also tried at 24 other places. Another learned potential climbed from 32 copies of the lowest tops. DFT tried 4 of the lowest paths, and a lower one may exist. Moves between sites and conformers are taken to be faster than the step. One calculator jumped between all these structures, which is the likely cause of any warning on its trajectory's energy.", "known_errors": ["Against 15 barriers of small molecules on Ru, Rh, Ir and NiAl, derived from measurements (three are those of functionals that match molecular beams, one of them RPBE), the mean absolute error was 0.41 eV (46% of the mean size) in rev-vdW-DF2, 0.50 (55%) in r²SCAN+rVV10, 0.35 (39%) in optB88-vdW and 0.16 (18%) in RPBE. On average rev-vdW-DF2 put the 7 from the gas 0.56 eV (77%) too low, the 5 splittings on the surface 0.29 eV (31%) too low and the 3 recombinations 0.28 eV (22%) too high. In rev-vdW-DF2, 29 differences between them of over 0.2 eV (0.87 on average) were 58% off, and 86% had the right sign. So rev-vdW-DF2 missed our pass mark (0.2 eV and 25%, with differences under 50% off and 85% right in sign). RPBE met it. Trends between faces are barely tested. No measured case had a halogen, a precursor or a large ligand, or was on Mo or a silicide.", "A random 162 steps were searched again on PET-MAD alone, about three times as hard and from another seed. In rev-vdW-DF2 its top was over 0.1 eV lower (about 14% of a typical barrier) in 24, and that much higher in 11. Only 10 of the lower ones were converged saddles that lead to the products, and those were at most 0.5 eV lower.", "As a test of the program alone, VASP made r²SCAN+rVV10 single points on the same structures for 1099 steps of smaller fragments without spin. Its barriers differed from our DFT code's by a mean 0.004 eV (0.6% of their mean size), and by at most 0.03."], "outcome": "The top is a saddle that was converged on DFT's forces, with a negative curvature along its mode. DFT relaxations from its two sides gave the structures before and after it. Those could stop at 0.05 eV/Å, so either may be a shelf and no true minimum. The saddle's mode hardly changes the reacting C–H distance, so it's mainly another motion, such as a turn, a slide or an approach to the slab.", "top_above_the_reactants_eV": {"rev-vdW-DF2": 0.85, "r²SCAN+rVV10": 0.92, "optB88-vdW": 0.89, "RPBE": 0.9, "range": "0.07 eV, 8% of their mean size (0.07 eV without RPBE)"}, "reaction_energy_eV": {"rev-vdW-DF2": -0.81, "r²SCAN+rVV10": -0.84, "optB88-vdW": -0.79, "RPBE": -0.7, "range": "0.14 eV, 18% of their mean size (0.05 eV without RPBE)", "signs": "agree"}, "rates": {"about": "By transition-state theory, at kT/h over the highest in free energy of the top and the two sides, with no tunnelling, diffusion or count of equivalent paths. Where two fragments meet, a constant is per site, and is to be multiplied by both coverages. The adsorbate's atoms vibrate harmonically on a rigid slab, with imaginary modes and those under 50 cm⁻¹ raised to that, which understates the entropy of what is loosely bound.", "°C": [200, 300, 400], "forward": {"rev-vdW-DF2_zero_point_change_to_the_top_eV": -0.08, "rev-vdW-DF2_prefactor_over_the_top_at_300_°C_per_s": "1.2e+13", "log10_rate_constant_per_s": {"rev-vdW-DF2": [4.8, 6.3, 7.3], "r²SCAN+rVV10": [4.1, 5.7, 6.8], "optB88-vdW": [4.4, 5.9, 7.0], "RPBE": [4.3, 5.9, 7.0], "range": [0.7, 0.6, 0.5], "range_without_RPBE": [0.7, 0.6, 0.5]}}, "backward": {"rev-vdW-DF2_zero_point_change_to_the_top_eV": 0.0, "rev-vdW-DF2_prefactor_over_the_top_at_300_°C_per_s": "7.9e+12", "log10_rate_constant_per_s": {"rev-vdW-DF2": [-4.9, -1.7, 0.5], "r²SCAN+rVV10": [-5.9, -2.6, -0.3], "optB88-vdW": [-5.1, -1.9, 0.3], "RPBE": [-4.2, -1.2, 0.9], "range": [1.7, 1.4, 1.2], "range_without_RPBE": [1.0, 0.9, 0.8]}}}, "in_rev-vdW-DF2": {"apart": {"CHOH*": "C to 3 Ti; H to 1 Ti; O to 1 Ti", "COH*": "C to 3 Ti; O to 1 Ti", "H*": "H to 3 Ti"}, "along_the_path": {"before": {"eV_against_the_top_on_the_structures_mesh": -0.39, "parting_C1–H2_Å": 1.13, "bonded": "C to 1 Si and 2 Ti; H to 1 Ti; O to 1 Ti"}, "top": {"eV_against_the_top_on_the_structures_mesh": 0.0, "parting_C1–H2_Å": 1.24, "bonded": "C to 1 Si and 2 Ti; H to 1 Ti; O to 1 Ti"}, "after": {"eV_against_the_top_on_the_structures_mesh": -0.28, "parting_C1–H2_Å": 2.03, "bonded": "C to 1 Si and 2 Ti; H to 3 Ti; O to 1 Ti"}}, "at_the_top": {"bonds_to_the_slab_Å": {"C1–Si(s)": [2.0], "C1–Ti(s)": [2.04, 2.17], "H2–Ti(s)": [1.85], "O3–Ti(s)": [2.22]}, "own_bonds_Å": {"C1–H2": 1.24, "C1–O3": 1.42, "O3–H4": 0.98}, "bader_charge_e": -1.24, "bader_charges_e": {"C1": -0.58, "H2": -0.16, "O3": -1.07, "H4": 0.57}, "work_function_eV": {"clean": 4.54, "with_it": 4.31}, "d_band_centre_of_the_bonded_atoms_when_clean_eV": 0.95, "moment_of_the_cell_μB": {"clean": 2.07, "with_it": 1.98}, "largest_move_of_a_slab_atom_Å": 0.12, "wavenumbers_cm-1": "269i 166 212 340 400 411 474 1006 1163 1478 1610 3489", "structure_Å": "C1 0.00 0.00 1.13; H2 1.17 0.37 0.91; O3 -0.49 1.01 2.00; H4 0.24 1.37 2.56; Ti(s) 1.12 -1.17 -0.11; Ti(s) -0.57 1.69 -0.10; Si(s) -1.42 -0.76 -0.06"}}, "doubts": ["Some of these results are doubtful; see the notes after them."], "notes_on_the_results": {"doubts": ["CHOH* has no spin in r²SCAN+rVV10, which would make the slab a stronger magnet. Its energy includes rev-vdW-DF2's change with spin less the clean slab's, of -0.03 eV.", "CHOH* had the program's warning on its electronic state: unconfirmed state.", "COH* has no spin in r²SCAN+rVV10, which would make the slab a stronger magnet. Its energy includes rev-vdW-DF2's change with spin less the clean slab's, of -0.01 eV.", "COH* had the program's warning on its electronic state: unconfirmed state.", "H* has no spin in r²SCAN+rVV10, which would make the slab a stronger magnet. Its energy includes rev-vdW-DF2's change with spin less the clean slab's, of -0.03 eV.", "H* had the program's warning on its electronic state: changed order, unconfirmed state.", "The top has no spin in r²SCAN+rVV10, which would make the slab a stronger magnet. Its energy includes rev-vdW-DF2's change with spin less the clean slab's, of -0.01 eV.", "The top had the program's warning on its electronic state: unconfirmed state."]}, "run_times": ["a search for a fragment's poses with the learned potential PET-MAD (94 atoms): 231 s on 16 vCPUs (Intel Xeon).", "a search for a step's saddles with the learned potential PET-MAD (94 atoms): 1,190 s on 16 vCPUs (AMD EPYC).", "rev-vdW-DF2 search for a saddle and its ends in our DFT code, with the learned potential PET-MAD choosing the steps, 2 runs (94 atoms): 2,260 to 2,673 s each on 16 vCPUs (AMD EPYC, Intel Xeon).", "rev-vdW-DF2 relaxation of a slab in our DFT code (90 atoms): 360 s on 16 vCPUs (AMD EPYC).", "rev-vdW-DF2 single point on a slab in our DFT code, with a search for lower electronic states, 5 runs (90 to 94 atoms): 66 to 3,809 s each on 16 vCPUs (AMD EPYC, Intel Xeon).", "r²SCAN+rVV10 single point on a slab in our DFT code, with a search for lower electronic states, 2 runs (90 to 94 atoms): 187 to 230 s each on 16 vCPUs (AMD EPYC).", "optB88-vdW single point on a slab in our DFT code, with a search for lower electronic states, 2 runs (90 to 94 atoms): 1,084 to 1,603 s each on 16 vCPUs (AMD EPYC, Intel Xeon).", "RPBE single point on a slab in our DFT code, with a search for lower electronic states, 2 runs (90 to 94 atoms): 799 to 1,293 s each on 16 vCPUs (AMD EPYC).", "searches for saddles and their ends with a learned potential, and not DFT (94 atoms): 18 s on one shared H100.", "rev-vdW-DF2 force constants of an adsorbate by finite differences in our DFT code (94 atoms): 984 s on 16 vCPUs (AMD EPYC)."]}